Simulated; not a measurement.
{"formula": "YInGeS4", "space_group": "P2_1", "property": "spin–orbit splittings at the band edges", "method": {"name": "r²SCAN with spin–orbit coupling", "program": "dft", "known_error": "In our tests on 11 semiconductors with no atom heavier than tellurium, r²SCAN's split-off energies were typically 5% under the measured ones (in Carrier and Wei, arXiv:cond-mat/0403409), while its gaps are usually too narrow, and its spin splittings have had only one test against measurement (Sakano et al., arXiv:1205.3005)."}, "notes": ["The bands, and so the gap, were made self-consistent with spin–orbit coupling, with no atom moved.", "Coordinates of k are in the reciprocal axes of the conventional cell.", "The remaining notes are on the crystal's structure and ground state.", "The gap in r²SCAN+rVV10 is typically 20 to 30% too narrow, by our tests."], "structure": {"cell": {"a": 6.434, "b": 6.637, "c": 8.433, "beta": 108.14}, "sites": [["Y", "2a", 0.2287, 0, 0.0527], ["In", "2a", 0.2756, -0.03, 0.5702], ["Ge", "2a", 0.2192, 0.5314, 0.8194], ["S", "2a", 0.0109, 0.2612, 0.7916], ["S", "2a", 0.0276, 0.275, 0.224], ["S", "2a", 0.424, 0.5431, 0.6539], ["S", "2a", 0.4347, 0.5927, 0.0781]], "relaxed_in": "r²SCAN+rVV10", "starting_structure": "a calculated one from the Open Quantum Materials Database"}, "values": {"r²SCAN_gap_without_the_coupling_eV": 1.67, "r²SCAN_gap_with_the_coupling_eV": 1.66, "valence_top_at": "near k = (0, 0.25, 0.5)", "conduction_bottom_at": "near k = (0.1, 0, −0.4)", "valence_spin_splitting_meV": 3, "conduction_spin_splitting_meV": 5}, "ground_state": {"method": "r²SCAN+rVV10", "program": "dft", "energy_above_hull_meV_per_atom": 113, "magnetic_order": "none"}, "notes_on_the_results": {"notes": ["Without the coupling, neither edge is a threefold level that lies clear of the other bands, so no split-off energy is given.", "Spins at the valence edge: the band's two branches lie 3.2 meV apart. The edge is a valley away from the k-points at which time reversal makes them meet, so it has no linear coefficient.", "Spins at the conduction edge: the band's two branches lie 5.4 meV apart. The edge lies 0.154 Å⁻¹ from the zone-boundary point k = (0, 0, 0.5), where time reversal makes them meet, and 15 meV lower than the band there. That is more than the splitting, so the edge has been moved by something else, and no linear coefficient describes it."]}, "run_times": {"this_property": ["r²SCAN single point (14 atoms, 30 k-points): 10 s on 4 vCPUs (AMD EPYC).", "r²SCAN single point (14 atoms, 120 k-points): 11 s on 16 vCPUs (AMD EPYC).", "r²SCAN single point with band energies, 2 runs (14 atoms, 30 k-points): 11 s (bands at 45 k-points) and 14 s (bands at 76 k-points) on 16 vCPUs (AMD EPYC).", "r²SCAN single point with band energies (14 atoms, 30 k-points, bands at 20 k-points): 18 s on 4 vCPUs (AMD EPYC).", "r²SCAN+SOC single point with band energies (14 atoms, 30 k-points, with a search for the band edges over many further k-points): 57 s on 16 vCPUs (AMD EPYC).", "Together these used 27 vCPU-minutes."]}}